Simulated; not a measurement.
{"formula": "ScMgAu2Al2", "space_group": "P-3m1", "property": "relaxed structure and formation energy", "method": {"name": "r²SCAN", "program": "our DFT code", "known_error": "On alloys and other crystals with few anions or none in our tests, it missed measured formation enthalpies by 0.05 eV per atom and volumes by 1.5% on average. Its competing phases and elements may have used any of our builds. Put on one zero, their energies agreed within 0.13 meV per atom in nine of ten, but about one magnetic run in fifty ended in another state."}, "notes": ["A learned potential took the relaxation's first steps, and DFT finished it. No distortion of lower symmetry was looked for, except any that an order of spins or orbitals brings, so the crystal may be unstable against one.", "The values with spin–orbit coupling rest on a further run, with no atom moved. All the others leave it out. In our tests on six compounds, our DFT code and VASP differed by 0.01 eV per atom on average in the coupling's effect on the formation energy.", "The hull is built from a list of measured and predicted phases of these elements, in the same method. Most of those were relaxed by a learned potential and then loosely by DFT, which in a few left the potential's cell as it was.", "In our tests the cohesive energies of 22 transition metals missed by 0.4 eV per atom on average, and a compound carries its elements' errors in proportion.", "The states at the Fermi level are averaged over about 0.1 eV.", "The formation energy is relative to hcp Sc (ferromagnetic in r²SCAN, unlike the real metal; the moments lower that metal by about 40 meV per Sc atom), hcp Mg, fcc Au and fcc Al.", "Our list of phases has no other structure of this formula, so none was compared."], "values": {"formation_energy_eV_per_atom": -0.647, "energy_above_hull_meV_per_atom": 26, "cohesive_energy_eV_per_atom": 3.94, "band_gap_eV": 0.0, "states_at_fermi_level_per_eV_per_atom": 0.37, "unenhanced_sommerfeld_coefficient_mJ_per_K2_per_mol_of_atoms": 0.87, "density_g_per_cm3": 8.05, "volume_Å3_per_atom": 17.77, "magnetic_order": "none", "formation_energy_with_spin_orbit_eV_per_atom": -0.678, "band_gap_with_spin_orbit_eV": 0.0, "states_at_fermi_level_with_spin_orbit_per_eV_per_atom": 0.36, "dimensions_of_bonding": 3, "is_polar": false, "nearest_neighbours_Å": {"Au–Al": 2.57, "Mg–Al": 2.99, "Sc–Au": 2.99}, "neighbours": {"Sc": "6 Au at 2.99 Å, 6 Al at 3.01 Å and 2 Mg at 3.10 Å", "Mg": "6 Al at 2.99 Å, 6 Au at 3.02 Å and 2 Sc at 3.10 Å", "Au": "5 Al (3 at 2.57, 1 at 3.10 and 1 at 3.11 Å), 3 Sc at 2.99 Å and 3 Mg at 3.02 Å", "Al": "5 Au (3 at 2.57, 1 at 3.10 and 1 at 3.11 Å), 3 Mg at 2.99 Å and 3 Sc at 3.01 Å"}, "shortest_distances_of_other_pairs_Å": {"Au–Au": 3.99, "Al–Al": 4.0}, "lowest_mixture_of_other_formulas": [{"formula": "MgAuAl", "space_group": "Pnma", "share_of_atoms": 0.5, "formation_energy_eV_per_atom": -0.521, "structure_is_by_analogy": true}, {"formula": "ScAuAl", "space_group": "P-62c", "share_of_atoms": 0.5, "formation_energy_eV_per_atom": -0.824, "structure_is_from": "the Materials Project"}], "energy_above_that_mixture_meV_per_atom": 26}, "structure": {"cell": {"a": 4.454, "c": 6.207}, "sites": [["Sc", "1a", 0, 0, 0], ["Mg", "1b", 0, 0, 0.5], ["Au", "2d", "1/3", "2/3", 0.2454], ["Al", "2d", "1/3", "2/3", 0.7467]], "relaxed_in": "r²SCAN", "before_relaxation": {"source": "a calculated one from the Alexandria database", "space_group": "P-3m1", "cell": {"a": 4.485, "c": 6.243}, "sites": [["Sc", "1a", 0, 0, 0], ["Mg", "1b", 0, 0, 0.5], ["Au", "2d", "1/3", "2/3", 0.2464], ["Al", "2d", "1/3", "2/3", 0.7486]]}}, "notes_on_the_results": {"notes": ["No lower state came from starting with parallel or opposed spins."]}, "run_times": {"relaxation_and_ground_state": ["The learned potential PET-MAD, first guess at the structure, which DFT may not use (6 atoms): 10 s on 4 vCPUs (Intel Xeon).", "Our DFT code, r²SCAN single point, 7 runs: from 5 s (6 atoms, 384 k-points, light settings) to 14 s (12 atoms, 192 k-points, spin-polarised, light settings) on 4 vCPUs, summing to 68 s.", "Our DFT code, r²SCAN single point, 2 runs (12 atoms, 192 k-points, spin-polarised, light settings): 9 to 10 s each on 16 vCPUs (AMD EPYC).", "Our DFT code, r²SCAN relaxation (6 atoms, 450 k-points, 7 steps): 15 s on 4 vCPUs (Intel Xeon).", "Our DFT code, r²SCAN single point with band energies (6 atoms, 525 k-points, bands at 231 k-points): 11 s on 4 vCPUs (AMD EPYC).", "Our DFT code, r²SCAN single point with density of states (6 atoms, 240 k-points, 1,920-point k-mesh for the density of states): 9 s on 4 vCPUs (AMD EPYC).", "Our DFT code, r²SCAN+SOC single point with density of states (6 atoms, 240 k-points, 1,920-point k-mesh for the density of states): 11 s on 16 vCPUs (AMD EPYC).", "Together these used 16 vCPU-minutes."]}}